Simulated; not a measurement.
{"formula": "C13H16N2S", "space_group": "P-1", "property": "relaxed structure and formation energy", "method": {"name": "r²SCAN+rVV10", "program": "dft", "known_error": "On molecular and organic crystals with hydrogen in our tests, none with a Hubbard U, it put 14 formation energies 0.1 eV per atom below their measured enthalpies, and made volumes 5% too small, on average. Its competing phases and elements may have used any of our builds. Put on one zero, their energies agreed within 0.13 meV per atom in nine of ten, but about one magnetic run in fifty ended in another state."}, "notes": ["The hull is built from a list of measured and predicted phases of these elements, in the same method. Most of those were relaxed by a learned potential and then loosely by DFT, which in a few left the potential's cell as it was.", "The formation energy leaves out zero-point energy, which matters with so much hydrogen, and in our tests those of compounds rich in N–H bonds lay 0.06 to 0.19 eV per atom below their measured enthalpies.", "The cohesive energy is relative to free atoms, and not to free molecules.", "An organic compound can lie far above the hull and still keep, since its bonds change only over high barriers.", "The groups are judged by their atoms' distances, and leave out bonds to metals.", "A label such as C1 counts that element's sites, in the structure's order.", "The formation energy is relative to graphite, H₂ molecules, N₂ molecules and orthorhombic S₈.", "Our list of phases has no other structure of this formula, so none was compared.", "In a crystal of molecules, the gap in r²SCAN+rVV10 was typically 35 to 45% narrower than by G₀W₀ in our tests."], "structure": {"cell": {"a": 8.296, "b": 8.566, "c": 10.02, "alpha": 109.97, "beta": 102.89, "gamma": 107.19}, "sites": [["C", "2i", 0.0441, 0.4563, 0.2437], ["C", "2i", 0.0554, 0.4691, 0.8149], ["C", "2i", 0.1007, 0.1923, 0.8021], ["C", "2i", 0.127, 0.1578, 0.9291], ["C", "2i", 0.1889, 0.1448, 0.7021], ["C", "2i", 0.1972, 0.8255, 0.3144], ["C", "2i", 0.2316, 0.5639, 0.3597], ["C", "2i", 0.242, 0.0733, 0.9561], ["C", "2i", 0.2427, 0.577, 0.9305], ["C", "2i", 0.2333, 0.5828, 0.518], ["C", "2i", 0.3033, 0.0599, 0.7292], ["C", "2i", 0.3293, 0.0235, 0.8555], ["C", "2i", 0.3618, 0.4795, 0.3162], ["H", "2i", 0.0142, 0.6886, 0.79], ["H", "2i", 0.0567, 0.1964, 1.0053], ["H", "2i", 0.1432, 0.6459, 0.551], ["H", "2i", 0.1664, 0.1709, 0.6024], ["H", "2i", 0.1881, 0.4487, 0.5171], ["H", "2i", 0.2521, 0.5594, 0.0346], ["H", "2i", 0.2622, 0.0469, 0.056], ["H", "2i", 0.2793, 0.7205, 0.9593], ["H", "2i", 0.3423, 0.5368, 0.8892], ["H", "2i", 0.3193, 0.3435, 0.3109], ["H", "2i", 0.372, 0.0211, 0.6515], ["H", "2i", 0.365, 0.4691, 0.2053], ["H", "2i", 0.3698, 0.6665, 0.603], ["H", "2i", 0.418, 0.9558, 0.8742], ["H", "2i", 0.4279, 0.8282, 0.4328], ["H", "2i", 0.4983, 0.5633, 0.4009], ["N", "2i", 0.0179, 0.7206, 0.2282], ["N", "2i", 0.2964, 0.7454, 0.3634], ["S", "2i", 0.293, 0.0478, 0.3536]], "relaxed_in": "r²SCAN+rVV10", "before_relaxation": {"source": "a measured one from the Crystallography Open Database", "space_group": "P-1", "cell": {"a": 8.486, "b": 8.649, "c": 10.336, "alpha": 108.6, "beta": 103.05, "gamma": 107.94}, "sites": [["C", "2i", 0.0472, 0.4645, 0.2484], ["C", "2i", 0.0494, 0.461, 0.8047], ["C", "2i", 0.0931, 0.1878, 0.7954], ["C", "2i", 0.1197, 0.1581, 0.9196], ["C", "2i", 0.1793, 0.14, 0.7019], ["C", "2i", 0.1983, 0.8295, 0.3196], ["C", "2i", 0.2316, 0.5666, 0.3585], ["C", "2i", 0.2358, 0.0806, 0.9511], ["C", "2i", 0.2357, 0.5662, 0.9138], ["C", "2i", 0.2357, 0.5768, 0.509], ["C", "2i", 0.2941, 0.0625, 0.7345], ["C", "2i", 0.3221, 0.0335, 0.8588], ["C", "2i", 0.3578, 0.4871, 0.3118], ["H", "2i", 0.0026, 0.6593, 0.7848], ["H", "2i", 0.0605, 0.1897, 0.9822], ["H", "2i", 0.1557, 0.627, 0.5368], ["H", "2i", 0.1605, 0.1597, 0.6174], ["H", "2i", 0.2001, 0.4587, 0.5061], ["H", "2i", 0.2412, 0.5508, 0.0025], ["H", "2i", 0.2549, 0.0606, 0.0354], ["H", "2i", 0.2706, 0.6907, 0.9344], ["H", "2i", 0.3145, 0.5245, 0.8744], ["H", "2i", 0.3227, 0.3687, 0.3082], ["H", "2i", 0.3527, 0.0298, 0.6716], ["H", "2i", 0.3537, 0.4816, 0.2168], ["H", "2i", 0.354, 0.651, 0.579], ["H", "2i", 0.3999, 0.9818, 0.8803], ["H", "2i", 0.4062, 0.8115, 0.4056], ["H", "2i", 0.4765, 0.561, 0.3811], ["N", "2i", 0.0232, 0.7275, 0.238], ["N", "2i", 0.2934, 0.749, 0.3659], ["S", "2i", 0.2937, 0.0487, 0.358]]}}, "values": {"formation_energy_eV_per_atom": -0.059, "energy_above_hull_meV_per_atom": 151, "cohesive_energy_eV_per_atom": 4.75, "band_gap_eV": 3.44, "gap_is_direct": false, "least_direct_gap_eV": 3.52, "density_g_per_cm3": 1.29, "volume_Å3_per_atom": 9.32, "magnetic_order": "none", "covalent_groups_of_non_metals_per_formula_unit": {"C13H16N2S": 1}, "dimensions_of_bonding": 0, "is_polar": false, "nearest_neighbours_Å": {"H–N": 1.02, "C–H": 1.08, "C–N": 1.33, "C–C": 1.34, "C–S": 1.69}, "neighbours": {"C1, C4, C5, C8, C11 and C12": "1 H at 1.08 to 1.09 Å and 2 C at 1.34 to 1.50 Å (C–C–C 119 to 123°)", "C2 and C3": "2 C at 1.34 to 1.49 Å and 1 N at 1.42 to 1.44 Å", "C6": "2 N at 1.33 and 1.37 Å (118° apart) and 1 S at 1.69 Å", "C7": "1 N at 1.47 Å and 3 C (1 at 1.50 and 2 at 1.53 Å)", "C9, C10 and C13": "3 H at 1.09 Å and 1 C at 1.49 to 1.53 Å", "H1, H2, H3, H4, H5, H6, H7, H8, H9, H10, H11, H12, H13, H14 and H16": "1 C at 1.08 to 1.09 Å", "H15": "1 N at 1.02 Å, facing 1 S at 2.42 Å (N–H···S 158°)", "N1": "3 C (1 at 1.37, 1 at 1.42 and 1 at 1.44 Å)", "N2": "1 H at 1.02 Å and 2 C at 1.33 and 1.47 Å (C–N–C 128°)", "S": "1 C at 1.69 Å"}, "lowest_mixture_of_other_formulas": [{"formula": "(NH4)2S", "space_group": "Fm-3m", "share_of_atoms": 0.344, "formation_energy_eV_per_atom": -0.377, "structure_is_from": "OQMD"}, {"formula": "C", "share_of_atoms": 0.344}, {"formula": "CH4", "space_group": "I-43m", "share_of_atoms": 0.312, "formation_energy_eV_per_atom": -0.258, "structure_is_from": "the Materials Project"}], "energy_above_that_mixture_meV_per_atom": 151}, "measured": ["Measured at 298 K: a = 8.486 Å, b = 8.649 Å, c = 10.336 Å, α = 108.60°, β = 103.05° and γ = 107.94° (Ismail et al., Acta Crystallographica E, 2007; COD 2213221). The relaxed volume is 6.6% smaller. In the measured cell, the relaxed fractional coordinates put every atom but H within 0.16 Å of its measured place, and every H within 0.31 Å. A measured place of H is often rough, above all where it was found with X-rays, which hardly see H and put it too near the atom that it is bonded to."], "notes_on_the_results": {"notes": ["DFT reaches this structure both by itself and after a learned potential has taken the relaxation's first steps. No distortion of lower symmetry was looked for, except any that an order of spins or orbitals brings, so the crystal may be unstable against one.", "Its volume ends 7% smaller than in the measured structure from which it began. The calculation leaves out thermal and zero-point expansion.", "The strongest bonds, judged by their lengths, form separate C₁₃H₁₆N₂S groups, and the shortest contact between those is H–H at 2.24 Å. Between atoms other than H it is N–S at 3.39 Å.", "No moments survive from a start with parallel spins.", "The band gap is indirect, from the zone-boundary point k = (0, 0.5, −0.5) to the zone-boundary point k = (0, 0, 0.5). The least direct gap lies at a point near k = (0, 0.2, −0.42). Here k is in the reciprocal axes of the conventional cell."]}, "run_times": {"relaxation_and_ground_state": ["The learned potential PET-MAD, first guess at the structure, which DFT may not use (64 atoms): 38 s on 4 vCPUs (AMD EPYC).", "r²SCAN+rVV10 single point, 2 runs (64 atoms, 18 k-points, spin-polarised): 12 to 17 s each on 16 vCPUs (AMD EPYC).", "r²SCAN+rVV10 relaxation, 4 runs (64 atoms): from 16 s (12 k-points, 7 steps) to 38 s (18 k-points, 14 steps) on 16 vCPUs (AMD EPYC), summing to 96 s.", "r²SCAN+rVV10 single point with band energies, 3 runs (64 atoms, 18 k-points): from 11 s (bands at 15 k-points) to 26 s (bands at 96 k-points) on 16 vCPUs (AMD EPYC), summing to 50 s.", "Together these used 49 vCPU-minutes."]}}